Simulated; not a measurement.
{"formula": "LaNbSn3", "space_group": "P6_3/mmc", "property": "plasma frequency and Fermi velocity", "method": {"name": "r²SCAN", "program": "The DFT code and BoltzTraP2 26.3.1", "known_error": "In our tests on 28 metals, its plasma frequencies missed the measured ones by 13% in the median and were mostly too high, most of all in the magnets Fe and FeSn, at 1.7 and 2.6 times the measured."}, "notes": ["BoltzTraP2 interpolated the bands from 1120 irreducible k-points. The sums over the Fermi surface are at 300 K, without spin–orbit coupling. The plasma frequency is Drude's, unscreened. All electrons are taken to have one mean free path λ, which isn't calculated. Correlations that make electrons heavier are left out."], "structure": {"cell": {"a": 7.021, "c": 6.086}, "sites": [["La", "2c", "1/3", "2/3", 0.25], ["Nb", "2a", 0, 0, 0], ["Sn", "6h", 0.8054, 0.6108, 0.25]], "relaxed_in": "r²SCAN", "starting_structure": "a calculated one from the Alexandria database"}, "values": {"plasma_frequency_eV": 2.56, "rms_fermi_velocity_1e5_m_per_s": 4.62, "resistivity_times_mean_free_path_1e-16_ohm_m2": 38.0, "lowest_plasma_frequency_eV": 2.35, "highest_plasma_frequency_eV": 2.92, "resistivity_times_mean_free_path_along_best_axis_1e-16_ohm_m2": 30.0, "resistivity_times_mean_free_path_along_worst_axis_1e-16_ohm_m2": 43.8}, "ground_state": {"method": "r²SCAN", "program": "dft", "energy_above_hull_meV_per_atom": 62, "magnetic_order": "none"}, "notes_on_the_results": {"notes": ["The plasma frequency is 2.35 eV in the ab plane and 2.92 along c, with a root mean square of 2.56. On their own k-mesh, these sums have 0.30 states per eV and atom at the Fermi level.", "The resistivity times λ is 43.8 × 10⁻¹⁶ Ω m² in the ab plane and 30.0 along c, with a harmonic mean of 38.0."]}, "run_times": {"this_property": ["r²SCAN single point with band energies (10 atoms, 252 k-points, bands at 40 k-points): 19 s on 4 vCPUs (AMD EPYC).", "r²SCAN single point with band energies, 8 runs (10 atoms, 252 k-points): from 9 s (bands at 84 k-points) to 33 s (bands at 1,120 k-points) on 16 vCPUs, summing to 2.7 min.", "BoltzTraP2, band interpolation and Boltzmann transport, 5 runs (10 atoms, 4 bands): from 2 s (84 irreducible k-points) to 11 s (1,120 irreducible k-points) on 4 vCPUs (AMD EPYC), summing to 25 s.", "Together these used 46 vCPU-minutes."]}}